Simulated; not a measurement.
{"material": "amorphous SiO₂", "defect": "Ag in place of Si", "method": "These results are calculated by density functional theory, in the hybrid HSE06 unless a key names another functional. The film is modelled by 6 periodic cells, with no surface, which were chosen from 12 for a low energy, a wide gap and few dangling bonds. First the learned potential PET-MAD-S 1.6 quenched them from the melt at about 80 K/ps, with springs to keep hot anions from pairing. r²SCAN then aged each by keeping whichever of over 100 local disturbances lowered it, and r²SCAN+rVV10 relaxed it to zero stress. Plain r²SCAN then relaxed its atoms once more. Each site is a random Si atom of a cell. The film only relaxes about the defect, and isn't melted or annealed with it, so an impurity that was there during growth may be bonded otherwise. Our plane-wave PAW DFT code relaxed each charge at fixed volume and spin, first in r²SCAN (500 eV) from distorted starts and from the neighbouring charges' structures, and then in HSE06 (450 eV) from the best of those, at the k-point (¼, ¼, ¼), with Γ too for the band edges. Spin–orbit coupling and zero-point motion are left out. Charged cells have Kumagai and Oba's correction, and vertical levels that of Gake et al., both in our own code, with the film's dielectric constants from perturbation theory in r²SCAN, at Γ in one to three of its cells.", "known_error": "In our tests, mostly on vacancies, H and main-group guests in oxides and nitrides, a site's thermodynamic level in HSE06 moved by 0.05 eV in VASP at the same structures (root mean square), by 0.2 in a cell four times as large, and by 0.2 with 60% more starts, which moved a mean of six sites by 0.1. Most hardly moved, and a few by 1 eV or more. Those starts moved HSE06's vertical levels by 0.4 eV, and formation energies in both HSE06 and r²SCAN by 0.2, apart from two sites in Si₃N₄. Where we compared them, HSE06's gaps of such cells lay from about 1.5 eV under measured ones (SiO₂ and AlN) to about 1 over (Nb₂O₅), so whether a level near an edge is in a real film's gap isn't settled.", "check_against_measurements": "In HSE06, eleven vertical levels in amorphous oxides were 0.9 eV from measured absorption, photoemission and detrapping energies (root mean square), which misses our bar of 0.6, though an absorption also has the attraction that these leave out. The error in a change was 1.2 eV, against 2.1 for predicting none. HSE06's thermodynamic levels in two silicate glasses failed against redox potentials in melts: under 80% of pairs were in order, and changes were worse than predicting none. A melt compensates each charge and these cells don't, and the errors follow the defect's charge, by about 1 eV for each unit.", "warnings": ["Some of these results are doubtful; see the notes after them."], "definitions": "A level is the Fermi level at which two relaxed charges are equal in energy, whatever barrier lies between them. A vertical level keeps the atoms of its first charge, and has no attraction between electron and hole. Each method's edges are its own highest filled and lowest empty levels of the same cell with nothing added. They can be tail states, and they and the film's own traps can lie on the miscoordinated atoms that a fast quench leaves. U is the level at which a charge gains an electron less that at which it loses one. It is given only at sites where every carrier is on or beside the defect, and the spin on the Ag changes in both steps with no bond between anions made or broken, so its mean needn't be the difference of the mean levels. A carrier counts as spread if under about half of it lies in a sphere of 15 atoms' volume. So small a cell can't hold a shallow, hydrogen-like state. A state with no unpaired electron is spin-restricted. Each method has its own state of each charge, which is the lowest that it found, except that one with a spread carrier has to be 0.7 eV lower to count, and one with a carrier trapped elsewhere 0.5 eV. Charges that weren't tried can be lower, as the film itself can trap further carriers. A bond is any contact within 0.45 Å of the covalent radii's sum that no third atom bridges at over 80°. Formation energies have the Fermi level at the method's own valence edge, and exchange atoms with fcc Ag and Si. They leave out what the glass itself gained, where undoing the defect shows a gain. If the Ag held all the change, its formal valence would be the charge plus 4. An atom's spin or share is that in its Voronoi cell.", "charges_tried": ["0", "−1", "−2"], "charges_left_out_as_too_large_for_the_cell": ["−3"], "site": "5 of 6", "place_angstrom": [2.34, -0.01, 11.17], "bonds_of_the_Si_that_was_there_in_r2scan": "O at 1.61, O at 1.61, O at 1.62, O at 1.63 Å", "the_host_cells_atoms_by_number_of_bonds_in_r2scan": {"O": {"2": 72}, "Si": {"4": 36}}, "structure_before_relaxing_made_from_the_r2scan_host": {"lattice_angstrom": [[11.877, -0.06, -0.297], [-0.068, 11.385, -0.465], [-0.317, -0.476, 11.243]], "positions_angstrom": {"O1": [5.76, 6.25, 10.24], "O2": [6.48, -0.36, 7.38], "O3": [9.84, 4.15, 0.96], "O4": [4.8, 6.81, 7.69], "O5": [5.25, 3.54, -0.12], "O6": [11.4, 9.49, 7.95], "O7": [1.22, 1.02, 10.57], "O8": [0.94, 4.47, 8.99], "O9": [3.06, 2.71, 9.34], "O10": [4.76, 6.53, 3.7], "O11": [6.75, 5.13, 1.15], "O12": [8.39, 1.08, 6.36], "O13": [3.46, 5.29, 9.33], "O14": [11.2, 0.19, 5.59], "O15": [4.84, 10.05, 8.8], "O16": [8.43, 9.53, -0.23], "O17": [0.31, 7.93, 6.27], "O18": [10.52, 5.15, 7.31], "O19": [1.69, 4.62, 3.09], "O20": [1.73, 10.85, 5.32], "O21": [11.64, 9.66, 3.37], "O22": [7.74, 4.56, 10.16], "O23": [7.79, 10.16, 4.8], "O24": [3.38, 1.71, 6.04], "O25": [1.14, 8.69, 1.66], "O26": [3.09, -0.08, 7.99], "O27": [7.16, 10.96, 9.42], "O28": [11.54, 10.78, 1.01], "O29": [11.13, 3.67, 3.34], "O30": [5.88, 9.14, 3.41], "O31": [1.48, 3.14, 5.09], "O32": [8.21, 7.13, 0.59], "O33": [2.55, 6.49, 1.58], "O34": [5.38, 1.32, 9.15], "O35": [4.0, 4.14, 4.92], "O36": [0.9, 0.68, 3.74], "O37": [10.39, 8.42, 1.27], "O38": [9.08, 2.22, 2.79], "O39": [0.43, 2.06, 1.6], "O40": [10.5, 5.2, 9.89], "O41": [5.85, 4.47, 8.34], "O42": [8.43, 3.48, 5.41], "O43": [0.14, 6.98, 8.76], "O44": [8.76, 6.06, 5.4], "O45": [2.18, 11.55, 1.0], "O46": [9.72, 10.61, 9.69], "O47": [0.37, 5.49, 5.24], "O48": [2.37, 10.06, 9.78], "O49": [11.27, 2.87, 10.47], "O50": [2.61, 6.65, 6.09], "O51": [4.87, 4.12, 2.52], "O52": [2.78, 4.05, 7.15], "O53": [8.74, 4.79, 3.16], "O54": [9.83, 7.63, 7.18], "O55": [2.08, 3.88, 0.6], "O56": [8.58, 0.67, 0.89], "O57": [3.46, 8.61, 2.96], "O58": [8.94, 10.24, 7.17], "O59": [8.21, 9.15, 2.38], "O60": [2.93, 8.65, 7.65], "O61": [7.23, 0.16, 3.11], "O62": [4.5, 8.36, 5.51], "O63": [6.49, 4.88, 4.53], "O64": [12.04, 5.45, 0.88], "O65": [10.86, 0.6, 8.24], "O66": [10.53, 2.55, 6.63], "O67": [8.22, 3.13, 7.99], "O68": [8.02, 5.79, 7.86], "O69": [1.38, 7.4, 3.87], "O70": [1.12, 1.52, 7.31], "O71": [4.06, 1.26, -0.15], "O72": [6.72, 2.42, 1.75], "Si73": [2.38, 0.64, 6.76], "Si74": [1.17, 6.89, 5.38], "Si75": [8.08, 4.83, 4.62], "Si76": [5.0, 4.93, 3.92], "Si77": [8.91, 2.57, 6.63], "Si78": [0.38, 11.02, 4.43], "Si79": [1.68, 5.13, 1.58], "Si80": [4.96, 5.73, 8.9], "Si81": [11.41, 1.22, 6.86], "Si82": [0.97, 2.71, 0.21], "Si83": [2.16, 7.78, 2.51], "Si84": [0.64, 4.23, 4.26], "Si85": [2.52, 4.12, 8.73], "Si86": [3.27, 9.99, 8.44], "Si87": [7.87, 1.35, 2.16], "Si88": [11.62, 9.34, 1.76], "Si89": [11.41, 7.98, 7.39], "Si90": [5.91, 3.77, 1.33], "Si91": [10.19, 10.55, 8.15], "Si92": [8.62, 11.03, -0.79], "Si93": [7.47, 4.44, 8.57], "Si94": [5.99, -0.18, 8.91], "Si95": [4.7, 8.15, 3.91], "Si96": [9.28, 6.15, 6.92], "Si97": [3.75, 7.59, 6.74], "Si98": [-0.37, 5.43, 8.9], "Si99": [9.73, 3.69, 2.53], "Si100": [0.83, 0.6, 2.14], "Si101": [4.27, 1.99, 10.14], "Si102": [7.25, 6.03, -0.09], "Si103": [7.87, 10.96, 6.2], "Si104": [8.8, 8.56, 1.0], "Si105": [10.65, 4.21, 11.17], "Si106": [7.23, 10.04, 3.3], "Si107": [2.95, 3.27, 5.77], "Ag108": [2.34, -0.01, 11.17]}}, "gap_in_hse06_ev": 7.45, "gap_in_r2scan_ev": 6.3, "levels": [{"charges": "0/−1", "above_valence_edge_in_hse06_ev": 3.57, "below_conduction_edge_in_hse06_ev": 3.88, "above_valence_edge_in_r2scan_ev": 2.26}, {"charges": "−1/−2", "above_valence_edge_in_hse06_ev": 4.3, "below_conduction_edge_in_hse06_ev": 3.15, "above_valence_edge_in_r2scan_ev": 3.67}], "vertical_levels": [{"from_charge": "0", "to_charge": "−1", "above_valence_edge_in_hse06_ev": 4.47, "below_conduction_edge_in_hse06_ev": 2.98}, {"from_charge": "−1", "to_charge": "0", "above_valence_edge_in_hse06_ev": 1.22, "below_conduction_edge_in_hse06_ev": 6.23}, {"from_charge": "−1", "to_charge": "−2", "above_valence_edge_in_hse06_ev": 5.52, "below_conduction_edge_in_hse06_ev": 1.93}, {"from_charge": "−2", "to_charge": "−1", "above_valence_edge_in_hse06_ev": 3.14, "below_conduction_edge_in_hse06_ev": 4.31}], "states_in_hse06": [{"charge": "0", "unpaired_electrons": 1, "carriers": "on or beside the defect", "lowest_of_the_charges_tried_at_fermi_levels": "below 3.57 eV", "formation_energy_in_r2scan_ev": 11.58, "bonds_of_the_added_Ag": "O at 1.97, O at 2.00, O at 2.50 Å", "new_bonds_between_anions": ["O7–O71 at 1.44 Å"], "atoms_with_most_spin": [{"atom": "Ag108", "spin": 0.58}, {"atom": "O45", "spin": 0.16, "from_the_added_atom_angstrom": 2.0, "bonds": "Si at 1.60, Ag at 2.00 Å"}, {"atom": "O48", "spin": 0.14, "from_the_added_atom_angstrom": 2.0, "bonds": "Si at 1.58, Ag at 1.97 Å"}], "other_minima": [{"uncorrected_energy_over_this_in_hse06_ev": 0.57, "unpaired_electrons": 1}], "unpaired_electrons_tried_in_either_method": [1, 3], "starts": {"HSE06": 4, "r²SCAN": 24}, "largest_force_ev_per_angstrom": 0.026, "relaxed_positions_of_atoms_that_moved_over_0.15_angstrom": {"O2": [6.3, -0.47, 7.47], "O3": [9.96, 3.99, 0.92], "O4": [4.8, 6.97, 7.72], "O5": [5.17, 3.31, -0.02], "O7": [1.69, 1.16, 10.6], "O9": [3.07, 2.9, 9.27], "O10": [4.73, 6.48, 3.53], "O12": [8.11, 1.05, 6.41], "O13": [3.44, 5.46, 9.34], "O14": [11.01, 0.04, 5.83], "O15": [4.61, 10.05, 8.93], "O16": [8.2, 9.51, -0.1], "O19": [1.73, 4.76, 3.11], "O20": [1.6, 10.99, 5.31], "O22": [7.75, 4.69, 10.09], "O23": [7.59, 10.12, 4.86], "O24": [3.28, 1.78, 6.22], "O26": [2.83, -0.03, 8.13], "O27": [6.98, 10.9, 9.49], "O28": [11.74, 10.98, 1.01], "O30": [5.94, 9.05, 3.17], "O33": [2.53, 6.65, 1.58], "O34": [5.18, 1.22, 9.24], "O36": [0.37, 0.96, 3.97], "O37": [10.43, 8.63, 1.13], "O38": [9.21, 2.12, 2.79], "O39": [0.87, 2.16, 1.74], "O40": [10.5, 4.98, 9.86], "O41": [5.79, 4.62, 8.36], "O42": [8.31, 3.39, 5.34], "O43": [-0.03, 7.0, 8.84], "O44": [8.87, 5.94, 5.28], "O45": [2.36, 11.51, 1.98], "O46": [9.55, 10.41, 9.71], "O48": [2.14, 9.45, 9.59], "O49": [11.57, 2.76, 10.56], "O50": [2.73, 6.72, 5.93], "O52": [2.79, 4.23, 7.11], "O53": [8.71, 4.65, 3.06], "O54": [9.82, 7.61, 7.01], "O55": [2.32, 4.05, 0.65], "O58": [8.79, 10.24, 7.2], "O59": [8.37, 9.12, 2.51], "O60": [3.02, 8.86, 7.22], "O62": [4.8, 8.25, 5.4], "O65": [10.71, 0.59, 8.4], "O66": [10.31, 2.45, 6.69], "O67": [8.04, 3.17, 7.95], "O69": [1.3, 7.52, 3.87], "O70": [0.92, 1.59, 7.34], "O71": [3.39, 1.43, -0.28], "Si73": [2.21, 0.72, 6.85], "Si77": [8.7, 2.52, 6.62], "Si78": [0.17, 11.11, 4.54], "Si80": [4.94, 5.9, 8.93], "Si81": [11.23, 1.17, 6.99], "Si82": [1.34, 2.78, 0.35], "Si85": [2.52, 4.3, 8.68], "Si86": [3.07, 9.94, 8.41], "Si88": [11.64, 9.52, 1.72], "Si91": [10.05, 10.5, 8.18], "Si92": [8.47, 10.95, -0.76], "Si94": [5.8, -0.26, 8.99], "Si95": [4.78, 8.1, 3.79], "Si97": [3.87, 7.67, 6.59], "Si100": [0.96, 0.74, 2.49], "Si101": [4.08, 2.01, 10.11], "Si103": [7.67, 10.91, 6.25], "Si105": [10.79, 4.06, 11.16], "Ag108": [2.26, -1.23, 11.89]}}, {"charge": "−1", "unpaired_electrons": 0, "carriers": "on or beside the defect", "lowest_of_the_charges_tried_at_fermi_levels": "above 3.57 eV and below 4.30 eV", "formation_energy_in_r2scan_ev": 13.84, "correction_included_in_hse06_ev": 0.26, "bonds_of_the_added_Ag": "O at 1.92, O at 1.96, O at 1.99 Å", "other_minima": [{"uncorrected_energy_over_this_in_hse06_ev": 0.05, "unpaired_electrons": 2}, {"uncorrected_energy_over_this_in_hse06_ev": 0.27, "unpaired_electrons": 0}], "unpaired_electrons_tried_in_either_method": [0, 2], "starts": {"HSE06": 3, "r²SCAN": 28}, "largest_force_ev_per_angstrom": 0.037, "relaxed_positions_of_atoms_that_moved_over_0.15_angstrom": {"O2": [6.42, -0.18, 7.43], "O3": [9.99, 3.96, 0.89], "O5": [4.83, 3.07, 0.16], "O7": [2.1, 1.38, 10.85], "O11": [6.61, 4.93, 0.84], "O14": [11.06, 0.13, 5.81], "O15": [4.78, 9.87, 8.5], "O16": [8.18, 9.47, -0.15], "O19": [1.7, 4.85, 3.14], "O20": [1.63, 10.99, 5.32], "O21": [11.54, 9.87, 3.32], "O22": [7.81, 4.73, 10.03], "O23": [7.64, 10.13, 4.86], "O24": [3.31, 1.76, 6.18], "O25": [1.16, 8.95, 1.67], "O26": [2.83, -0.09, 8.13], "O27": [6.97, 10.88, 9.45], "O28": [11.8, 11.08, 0.99], "O31": [1.57, 3.27, 5.06], "O33": [2.49, 6.77, 1.62], "O34": [5.05, 1.16, 9.3], "O36": [0.51, 1.0, 3.95], "O37": [10.4, 8.73, 1.12], "O39": [0.92, 2.27, 1.75], "O40": [10.55, 4.96, 9.84], "O44": [8.94, 6.04, 5.24], "O45": [2.5, 11.66, 1.91], "O46": [9.54, 10.42, 9.7], "O48": [2.38, 9.45, 9.69], "O49": [11.68, 2.81, 10.57], "O50": [2.65, 6.69, 5.87], "O52": [2.84, 4.21, 7.14], "O53": [8.75, 4.69, 3.02], "O55": [2.33, 4.25, 0.67], "O57": [3.42, 8.7, 3.12], "O60": [2.83, 8.73, 7.31], "O62": [4.7, 8.28, 5.49], "O63": [6.57, 5.01, 4.5], "O65": [10.79, 0.59, 8.41], "O66": [10.41, 2.52, 6.76], "O67": [8.06, 3.13, 7.92], "O68": [8.0, 5.76, 7.63], "O69": [1.19, 7.58, 3.87], "O70": [0.99, 1.6, 7.36], "O71": [4.33, 0.49, -0.22], "Si73": [2.27, 0.71, 6.85], "Si78": [0.21, 11.17, 4.52], "Si79": [1.7, 5.37, 1.62], "Si81": [11.3, 1.21, 7.02], "Si82": [1.49, 2.88, 0.36], "Si83": [2.09, 8.0, 2.59], "Si86": [3.18, 9.89, 8.37], "Si88": [11.62, 9.63, 1.7], "Si90": [5.8, 3.6, 1.29], "Si92": [8.43, 10.93, -0.79], "Si94": [5.8, -0.21, 8.93], "Si100": [1.07, 0.83, 2.44], "Si101": [3.75, 1.61, 10.33], "Si105": [10.84, 4.06, 11.15], "Ag108": [2.55, -1.0, 11.83]}}, {"charge": "−2", "unpaired_electrons": 1, "carriers": "on or beside the defect", "lowest_of_the_charges_tried_at_fermi_levels": "above 4.30 eV", "formation_energy_in_r2scan_ev": 17.51, "correction_included_in_hse06_ev": 1.38, "bonds_of_the_added_Ag": "O at 2.04, O at 2.10, O at 2.10 Å", "atoms_with_most_spin": [{"atom": "O71", "spin": 0.39, "from_the_added_atom_angstrom": 2.1, "bonds": "Si at 1.69, Ag at 2.10 Å"}, {"atom": "Ag108", "spin": 0.39}, {"atom": "O48", "spin": 0.12, "from_the_added_atom_angstrom": 2.0, "bonds": "Si at 1.56, Ag at 2.04 Å"}], "other_minima": [{"uncorrected_energy_over_this_in_hse06_ev": 0.26, "unpaired_electrons": 1}], "unpaired_electrons_tried_in_either_method": [1], "starts": {"HSE06": 2, "r²SCAN": 23}, "largest_force_ev_per_angstrom": 0.03, "relaxed_positions_of_atoms_that_moved_over_0.15_angstrom": {"O3": [10.09, 3.86, 0.88], "O5": [5.02, 3.24, 0.01], "O7": [2.32, 1.36, 10.95], "O11": [6.72, 5.01, 0.94], "O14": [11.05, 0.1, 5.86], "O15": [4.78, 9.91, 8.46], "O16": [8.12, 9.53, -0.17], "O17": [0.32, 7.87, 6.41], "O19": [1.72, 4.87, 3.16], "O20": [1.6, 11.0, 5.3], "O21": [11.51, 9.87, 3.34], "O22": [7.8, 4.72, 10.02], "O25": [1.09, 8.87, 1.72], "O26": [2.81, -0.1, 8.12], "O27": [6.99, 10.95, 9.38], "O28": [11.82, 11.1, 1.03], "O31": [1.62, 3.24, 5.05], "O33": [2.52, 6.77, 1.66], "O34": [5.1, 1.28, 9.07], "O35": [4.19, 4.09, 4.95], "O36": [0.39, 1.04, 3.98], "O37": [10.37, 8.8, 1.09], "O38": [9.19, 2.11, 2.77], "O39": [1.07, 2.23, 1.8], "O40": [10.57, 4.81, 9.82], "O43": [-0.02, 6.93, 8.89], "O44": [8.94, 6.03, 5.23], "O45": [2.48, 11.54, 2.19], "O46": [9.52, 10.44, 9.72], "O48": [2.42, 9.53, 9.77], "O49": [11.84, 2.73, 10.61], "O50": [2.68, 6.68, 5.92], "O52": [2.89, 4.19, 7.12], "O53": [8.83, 4.68, 3.01], "O55": [2.44, 4.24, 0.72], "O57": [3.41, 8.69, 3.16], "O60": [2.82, 8.73, 7.35], "O62": [4.7, 8.3, 5.52], "O63": [6.61, 4.97, 4.43], "O65": [10.83, 0.57, 8.45], "O66": [10.41, 2.5, 6.8], "O67": [8.05, 3.13, 7.91], "O68": [7.98, 5.75, 7.62], "O69": [1.2, 7.56, 3.93], "O71": [4.7, 0.65, -0.22], "Si73": [2.27, 0.69, 6.85], "Si75": [8.2, 4.81, 4.48], "Si78": [0.18, 11.18, 4.53], "Si79": [1.76, 5.36, 1.64], "Si81": [11.32, 1.19, 7.04], "Si82": [1.66, 2.83, 0.42], "Si83": [2.07, 7.99, 2.63], "Si86": [3.15, 9.89, 8.44], "Si88": [11.61, 9.65, 1.71], "Si92": [8.39, 10.99, -0.82], "Si94": [5.78, -0.16, 8.88], "Si99": [9.87, 3.55, 2.47], "Si100": [1.12, 0.79, 2.53], "Si101": [3.93, 1.63, 10.3], "Si105": [10.94, 3.96, 11.15], "Ag108": [2.9, -0.94, 12.01]}}], "notes_on_the_results": {"warnings": ["HSE06 often shares a hole between two O in silica, as at five of our six sites of Al there, where spin resonance finds it on one."]}}